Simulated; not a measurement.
{"formula": "Ta4VSi3", "space_group": "I4/mcm", "property": "relaxed structure and formation energy", "method": {"name": "r²SCAN", "program": "our DFT code", "known_error": "On alloys and other crystals with few anions or none in our tests, it missed measured formation enthalpies by 0.05 eV per atom and volumes by 1.5% on average. Its competing phases and elements may have used any of our builds. Put on one zero, their energies agreed within 0.13 meV per atom in nine of ten, but about one magnetic run in fifty ended in another state."}, "notes": ["A learned potential took the relaxation's first steps, and DFT finished it. No distortion of lower symmetry was looked for, except any that an order of spins or orbitals brings, so the crystal may be unstable against one.", "The values with spin–orbit coupling rest on a further run, with no atom moved. All the others leave it out. In our tests on six compounds, our DFT code and VASP differed by 0.01 eV per atom on average in the coupling's effect on the formation energy.", "The hull is built from a list of measured and predicted phases of these elements, in the same method. Most of those were relaxed by a learned potential and then loosely by DFT, which in a few left the potential's cell as it was.", "In our tests the cohesive energies of 22 transition metals missed by 0.4 eV per atom on average, and a compound carries its elements' errors in proportion.", "The states at the Fermi level are averaged over about 0.1 eV.", "A label such as Si1 counts that element's sites, in the structure's order.", "The formation energy is relative to bcc Ta, bcc V and diamond Si."], "structure": {"cell": {"a": 9.902, "c": 4.938}, "sites": [["Ta", "16k", 0.0782, 0.22, 0], ["V", "4b", 0, 0.5, 0.25], ["Si", "4a", 0, 0, 0.25], ["Si", "8h", 0.1581, 0.6581, 0]], "relaxed_in": "r²SCAN", "before_relaxation": {"source": "a calculated one, made by putting other elements into a structure from the Materials Project or the Crystallography Open Database and relaxing it with the learned potential PET-OMat", "space_group": "I4/mcm", "cell": {"a": 9.955, "c": 4.962}, "sites": [["Ta", "16k", 0.0778, 0.2206, 0], ["V", "4b", 0, 0.5, 0.25], ["Si", "4a", 0, 0, 0.25], ["Si", "8h", 0.1585, 0.6585, 0]]}}, "values": {"formation_energy_eV_per_atom": -0.645, "energy_above_hull_meV_per_atom": 43, "cohesive_energy_eV_per_atom": 6.96, "band_gap_eV": 0.0, "states_at_fermi_level_per_eV_per_atom": 0.42, "unenhanced_sommerfeld_coefficient_mJ_per_K2_per_mol_of_atoms": 0.99, "density_g_per_cm3": 11.78, "volume_Å3_per_atom": 15.13, "magnetic_order": "none", "formation_energy_with_spin_orbit_eV_per_atom": -0.655, "band_gap_with_spin_orbit_eV": 0.0, "states_at_fermi_level_with_spin_orbit_per_eV_per_atom": 0.4, "dimensions_of_bonding": 3, "is_polar": false, "nearest_neighbours_Å": {"Si–Si": 2.47, "V–V": 2.47, "V–Si": 2.53, "Ta–Si": 2.62}, "neighbours": {"Ta": "6 Si at 2.62 to 2.86 Å, 7 Ta at 2.83 to 3.27 Å and 2 V at 3.13 Å", "V": "2 V at 2.47 Å, 4 Si at 2.53 Å and 8 Ta at 3.13 Å", "Si1": "2 Si at 2.47 Å and 8 Ta at 2.62 Å", "Si2": "2 V at 2.53 Å and 8 Ta (2 at 2.63, 2 at 2.68 and 4 at 2.86 Å)"}, "lowest_mixture_of_other_formulas": [{"formula": "Ta5Si3", "space_group": "I4/mcm", "share_of_atoms": 0.5, "formation_energy_eV_per_atom": -0.669, "structure_is_from": "the Materials Project"}, {"formula": "Ta3V2Si3", "space_group": "P6_3/mcm", "share_of_atoms": 0.5, "formation_energy_eV_per_atom": -0.661, "structure_is_from": "our own calculations"}], "energy_above_that_mixture_meV_per_atom": 20}, "notes_on_the_results": {"notes": ["The crystal lies 43 meV per atom above another structure of this formula, one from our own calculations in space group I4/mcm too but with its atoms arranged differently. That structure has a formation energy of −0.688 eV per atom and 15.2 Å³ per atom, and is listed with 16 atoms in its primitive cell. On its own mesh of k-points, that structure's gap is zero in r²SCAN.", "The relaxed crystal is itself among the listed phases, one from Alexandria.", "No lower state came from starting with parallel or opposed spins."]}, "run_times": {"relaxation_and_ground_state": ["The learned potential PET-OMat, first guess at the structure, which DFT may not use (16 atoms): 10 s on 4 vCPUs (Intel Xeon).", "Our DFT code, r²SCAN single point, 12 runs: from 8 s (16 atoms, 45 k-points, spin-polarised) to 3.2 min (32 atoms, 96 k-points, spin-polarised, light settings) on 4 vCPUs, summing to 9.9 min.", "Our DFT code, r²SCAN relaxation (16 atoms, 160 k-points, 5 steps): 34 s on 4 vCPUs (Intel Xeon Platinum 8488C).", "Our DFT code, r²SCAN single point with band energies (16 atoms, 180 k-points, bands at 129 k-points): 35 s on 4 vCPUs (Intel Xeon 6975P-C).", "Our DFT code, r²SCAN single point with density of states (16 atoms, 81 k-points, 648-point k-mesh for the density of states): 27 s on 4 vCPUs (Intel Xeon Platinum 8259CL).", "Our DFT code, r²SCAN+SOC single point with density of states (16 atoms, 81 k-points, 648-point k-mesh for the density of states): 48 s on 4 vCPUs (Intel Xeon 6975P-C).", "Together these used 50 vCPU-minutes."]}}